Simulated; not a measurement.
{"formula": "AmTiSi3O9", "space_group": "P-6c2", "property": "magnetic ground state among collinear orders", "method": {"name": "r²SCAN+U (U = 1.4 eV on Ti)", "program": "dft", "known_error": "On oxides and halides with a U in our tests, it told rightly whether a magnet has a net moment or is an antiferromagnet in 158 of 184, missed measured ordered moments by 0.3 μB on average, and gave an order to 10 of 11 that really have none."}, "notes": ["The moments are spins alone, and a site's is that within a sphere whose radius is about 0.4 of its atom's shortest bond.", "The values with spin–orbit coupling rest on a further run, with no atom moved and the spins started along c. All the others leave it out.", "The polarisation is averaged over about 0.1 eV.", "Nearly all the compounds of Am from which the hull is built are copies of like elements' compounds, so a missing competing phase is likelier than usual.", "A partly filled 5f shell has several states in r²SCAN, and a calculation can end in one that is up to 0.1 eV per atom above the lowest, with another gap and another ranking of the magnetic orders. In our tests against measurement, r²SCAN bound trivalent americium too weakly, by about 0.8 eV for each Am atom, and tetravalent by 0.4. So it can make americium divalent where it really isn't.", "The moments on americium are the spins alone, without the orbital moment. In trivalent americium, the usual kind, the orbital moment cancels the spin, so americium may really have no moment."], "caution": "Some of these results are doubtful; see the notes after them.", "structure": {"cell": {"a": 6.492, "c": 9.857}, "sites": [["Am", "2a", 0, 0, 0], ["Ti", "2c", "1/3", "2/3", 0], ["Si", "6k", 0.4343, 0.0439, 0.25], ["O", "6k", 0.4114, 0.2834, 0.25], ["O", "12l", 0.0958, 0.4016, 0.1124]], "relaxed_in": "r²SCAN+U (U = 1.4 eV on Ti)", "starting_structure": "a guess, made by putting other elements into another crystal's structure, with its cell estimated from like compounds, by learned potentials and a fit to DFT's volumes"}, "values": {"magnetic_order": "ferromagnetic", "kind_of_order_is_decided_in_this_method": false, "net_moment_μB_per_formula_unit": 7.0, "magnetisation_T": 0.45, "site_moments_μB": {"Am": 6.26, "Ti": 0.2}, "spin_polarisation_at_fermi_level_percent": 100, "whole_band_gap_of_the_insulating_spin_eV": 4.3, "with_spin_orbit": {"sizes_of_spin_moments_μB": {"Am": 6.01, "Ti": 0.29}, "net_spin_moment_μB_per_formula_unit": 6.86}, "without_it_on_the_same_k_points": {"sizes_of_spin_moments_μB": {"Am": 6.26, "Ti": 0.2}, "net_spin_moment_μB_per_formula_unit": 7.0}, "list_of_orders": [{"order": "parallel spins", "energy_meV_per_magnetic_atom": 0}, {"order": "spins opposed in half of the Am–Am pairs at 4.93 Å and none at 6.49 Å", "energy_meV_per_magnetic_atom": 2.0}, {"order": "spins opposed in all of the Am–Am pairs at 4.93 Å and none at 6.49 Å", "energy_meV_per_magnetic_atom": 3.5}, {"order": "spins opposed in none of the Am–Am pairs at 4.93 Å and 2/3 at 6.49 Å", "energy_meV_per_magnetic_atom": 12.1}]}, "ground_state": {"method": "r²SCAN+U", "program": "dft", "energy_above_hull_meV_per_atom": 39}, "notes_on_the_results": {"notes": ["By their coarse meshes of k-points, the list's energies can be several meV off.", "The magnetic order is undecided, since the lowest states are too close to rank with confidence. One of them has opposed spins and no net moment, and the values are for another.", "This is the lowest state found from eight collinear starts. The list's distances and energies, per Am, are from rougher runs with fewer k-points, on the structure relaxed from parallel spins. An order that turns over less often, as with two layers up and two down, or unevenly, as with one spin in four, lies closer to parallel spins, at +2.0 meV per Am in the rougher runs, but isn't counted as the best other state. The list leaves out further states, from +13.8 up.", "The electrons with a U may settle in several states, and this is the lowest that a search found in this cell.", "It is a half-metal, with its gap in the minority spin. r²SCAN puts the filled 5f levels of americium too high and the empty ones too low, which can close a gap, and then makes its magnetic order and spin polarisation unreliable.", "The crystal comes out as a metal with its U, which suits insulators: a U favours moments, and an order of charges or orbitals that would open a gap can be missed.", "Spin–orbit coupling takes the ground state's density of states at the Fermi level from 0.32 to 0.46 per eV per atom."]}}